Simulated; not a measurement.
{"material": "amorphous Al₂SiO₅", "defect": "interstitial Na", "method": "These results are calculated by density functional theory, in the hybrid HSE06 unless a key names another functional. The film is modelled by 6 periodic cells, with no surface, which were chosen from 8 for a low energy, a wide gap and few dangling bonds. First the learned potential PET-MAD-S 1.6 quenched them from the melt at about 70 K/ps, with springs to keep hot anions from pairing. r²SCAN then aged each by keeping whichever of over 100 local disturbances lowered it, and r²SCAN+rVV10 relaxed it to zero stress. Plain r²SCAN then relaxed its atoms once more. Each site is a random hollow of a cell. The film only relaxes about the defect, and isn't melted or annealed with it, so an impurity that was there during growth may be bonded otherwise. The search can move the defect by a bond or more, and to another place at each charge. Our plane-wave PAW DFT code relaxed each charge at fixed volume and spin, first in r²SCAN (500 eV) from distorted starts and from the neighbouring charges' structures, and then in HSE06 (450 eV) from the best of those, at the k-point (¼, ¼, ¼), with Γ too for the band edges. Spin–orbit coupling and zero-point motion are left out. Charged cells have Kumagai and Oba's correction, and vertical levels that of Gake et al., both in our own code, with the film's dielectric constants from perturbation theory in r²SCAN, at Γ in one to three of its cells.", "known_error": "In our tests, mostly on vacancies, H and main-group guests in oxides and nitrides, a site's thermodynamic level in HSE06 moved by 0.05 eV in VASP at the same structures (root mean square), by 0.2 in a cell four times as large, and by 0.2 with 60% more starts, which moved a mean of six sites by 0.1. Most hardly moved, and a few by 1 eV or more. Those starts moved HSE06's vertical levels by 0.4 eV, and formation energies in both HSE06 and r²SCAN by 0.2, apart from two sites in Si₃N₄. Where we compared them, HSE06's gaps of such cells lay from about 1.5 eV under measured ones (SiO₂ and AlN) to about 1 over (Nb₂O₅), so whether a level near an edge is in a real film's gap isn't settled.", "check_against_measurements": "In HSE06, eleven vertical levels in amorphous oxides were 0.9 eV from measured absorption, photoemission and detrapping energies (root mean square), which misses our bar of 0.6, though an absorption also has the attraction that these leave out. The error in a change was 1.2 eV, against 2.1 for predicting none. HSE06's thermodynamic levels in two silicate glasses failed against redox potentials in melts: under 80% of pairs were in order, and changes were worse than predicting none. A melt compensates each charge and these cells don't, and the errors follow the defect's charge, by about 1 eV for each unit.", "warnings": ["Some of these results are doubtful; see the notes after them."], "definitions": "A level is the Fermi level at which two relaxed charges are equal in energy, whatever barrier lies between them. A vertical level keeps the atoms of its first charge, and has no attraction between electron and hole. Each method's edges are its own highest filled and lowest empty levels of the same cell with nothing added. They can be tail states, and they and the film's own traps can lie on the miscoordinated atoms that a fast quench leaves. U is the level at which a charge gains an electron less that at which it loses one. It is given only at sites where every carrier is on or beside the defect, and the spin on the Na changes in both steps with no bond between anions made or broken, so its mean needn't be the difference of the mean levels. A carrier counts as spread if under about half of it lies in a sphere of 15 atoms' volume. So small a cell can't hold a shallow, hydrogen-like state. A state with no unpaired electron is spin-restricted. Each method has its own state of each charge, which is the lowest that it found, except that one with a spread carrier has to be 0.7 eV lower to count, and one with a carrier trapped elsewhere 0.5 eV. Charges that weren't tried can be lower, as the film itself can trap further carriers. A bond is any contact within 0.45 Å of the covalent radii's sum that no third atom bridges at over 80°. Formation energies have the Fermi level at the method's own valence edge, and exchange atoms with bcc Na. They leave out what the glass itself gained, where undoing the defect shows a gain. If the Na held all the change, its formal valence would be the charge.", "charges_tried": ["+1", "0"], "sites": 6, "levels": [{"charges": "+1/0", "above_valence_edge_in_hse06_ev": {"mean": 5.29, "standard_deviation": 0.37, "sites": 6}, "below_conduction_edge_in_hse06_ev": {"mean": 0.45, "standard_deviation": 0.3, "sites": 6}, "above_valence_edge_by_site_in_hse06_ev": [5.67, 5.45, 5.68, 4.86, 5.18, 4.9], "above_valence_edge_where_all_carriers_are_on_or_beside_the_defect_in_hse06_ev": {"mean": 5.45, "sites": 1}, "above_valence_edge_in_r2scan_ev": {"mean": 4.36, "standard_deviation": 0.35, "sites": 6}, "notes_on_hse06": ["At 5 of the 6 sites a carrier lies mainly on the film's atoms beyond the defect's first neighbours at charge 0, in a trap that the film has anyway or that the defect made."]}], "states_in_hse06": [{"charge": "+1", "sites_where_it_is_the_lowest_of_the_charges_tried_somewhere_in_the_gap": 6, "sites_by_unpaired_electrons": {"0": 6}, "bonds_of_the_added_Na": {"O": {"mean_number": 5.0, "mean_length_angstrom": 2.45}}, "formation_energy_in_r2scan_ev": {"mean": -4.23, "standard_deviation": 0.38, "sites": 6}}, {"charge": "0", "sites_by_where_its_carriers_lie": {"some trapped elsewhere in the film": 5, "on or beside the defect": 1}, "sites_where_it_is_the_lowest_of_the_charges_tried_somewhere_in_the_gap": 6, "sites_by_unpaired_electrons": {"1": 6}, "sites_by_element_with_most_spin": {"Al": 6}, "the_guests_spin_and_bonds_are_of": "the 1 of these sites with no carrier elsewhere", "spin_on_the_added_Na_where_the_state_has_unpaired_electrons": {"mean": 0.23, "sites": 1}, "bonds_of_the_added_Na": {"O": {"mean_number": 4.0, "mean_length_angstrom": 2.43}}, "formation_energy_in_r2scan_ev": {"mean": 0.13, "standard_deviation": 0.45, "sites": 6}}], "film": {"cells": 6, "atoms_in_a_cell": {"Al": 28, "O": 70, "Si": 14}, "atoms_of_all_its_cells_by_number_of_bonds_in_r2scan": {"Al": {"4": 94, "5": 68, "6": 6}, "O": {"2": 172, "3": 244, "4": 4}, "Si": {"4": 80, "5": 4}}, "density_in_r2scan_rvv10_g_per_cm3": 2.79, "static_dielectric_constant_in_r2scan": 6.5, "electronic_dielectric_constant_in_r2scan": 2.54, "gap_in_hse06_ev": 5.74, "gap_in_r2scan_ev": 4.6, "cells_found_to_trap_one_hole_stably_with_nothing_added_in_hse06": "6 of 6", "level_of_that_hole_above_valence_edge_in_hse06_ev": {"mean": 0.53, "standard_deviation": 0.25, "sites": 6}, "cells_found_to_trap_one_electron_stably_with_nothing_added_in_hse06": "3 of 6"}, "notes_on_the_results": {"warnings": ["HSE06 often shares a hole between two O in silica, as at five of our six sites of Al there, where spin resonance finds it on one."]}, "run_times": ["a batch of r²SCAN relaxations in our DFT code, 49 runs (112 to 113 atoms): 14 to 832 s each on 16 vCPUs (AMD EPYC, Intel Xeon).", "a batch of r²SCAN single points in our DFT code, 6 runs (112 atoms): 9 to 12 s each on 16 vCPUs (AMD EPYC).", "a batch of HSE06 relaxations in our DFT code, 24 runs (112 to 113 atoms): 56 to 562 s each on 16 vCPUs (AMD EPYC, Intel Xeon).", "a batch of HSE06 single points in our DFT code, 6 runs (112 atoms): 20 to 32 s each on 16 vCPUs (AMD EPYC)."]}